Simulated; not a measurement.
{"formula": "Cs3PdAu2Br9", "space_group": "P-3m1", "property": "electric field gradients and quadrupole couplings", "method": {"name": "r²SCAN+rVV10", "program": "dft", "known_error": "In our tests on 74 crystals, 83 quadrupole couplings of various elements lay typically 10% from the measured ones, and within 25% four times in five, though small ones can be far off."}, "notes": ["Spin–orbit coupling is left out, which can move the gradients at and beside Au. In our tests it moved some heavy elements' by next to nothing, and Bi's in Bi₂Se₃ by over half."], "caution": "Some of these results are doubtful; see the notes after them.", "structure": {"cell": {"a": 7.528, "c": 9.198}, "sites": [["Cs", "1a", 0, 0, 0], ["Cs", "2d", "1/3", "2/3", 0.3326], ["Pd", "1b", 0, 0, 0.5], ["Au", "2d", "1/3", "2/3", 0.8294], ["Br", "3e", 0.5, 0, 0], ["Br", "6i", 0.1631, 0.8369, 0.6616]], "relaxed_in": "r²SCAN+rVV10", "starting_structure": "a calculated one from the Alexandria database"}, "values": {"sites": null}, "ground_state": {"method": "r²SCAN+rVV10", "program": "dft", "energy_above_hull_meV_per_atom": 22, "magnetic_order": "none"}, "notes_on_the_results": {"notes": ["The gradients are for atoms at rest. Vzz is the tensor's principal value of largest size, in 10²¹ V/m², and η its asymmetry. C_Q is the size of eQVzz/h, for ¹⁹⁷Au, which has spin 3/2 and Q = +547 mb (Stone, IAEA, INDC(NDS)-0833, 2021). A site's number counts its element's sites in the structure's order. None is given as a value, since a gradient at Au didn't settle.", "The gradient at Au didn't settle, since its Vzz of about +0.16 changes by 0.34 on a coarser mesh of k-points.", "Vzz at other sites: Cs1 −0.10, Cs2 −0.06, Pd +0.07, Br1 +53.0, Br2 +53.2. Vzz at Pd is unsure, since it's what is left of large parts that cancel, on which our codes have disagreed.", "At another element's site that isn't called unsure, a coarser mesh of k-points may change the gradient by up to a quarter, or by 0.04 × 10²¹ V/m² where it is small.", "The remaining notes are on the crystal's structure and ground state.", "In our runs, under 1% of the halogen-rich crystals that began from a measured structure were metals without moments. So the real crystal may distort, split its valences or take moments, and have a gap, though HSE06 seldom opened one in such a metal's own structure."]}, "run_times": {"this_property": ["r²SCAN+rVV10 single point with electric field gradients, 2 runs (15 atoms, 800 eV cutoff): 69 s (288 k-points) and 1.8 min (525 k-points) on 16 vCPUs (Intel Xeon)."]}}